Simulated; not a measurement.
{"formula": "Bi3AmS6", "space_group": "P2_1/m", "property": "orbital make-up of the electronic states", "method": {"name": "r²SCAN+rVV10, with Löwdin's projections of the states", "program": "our DFT code", "known_error": "In our tests on 61 crystals, our DFT code and VASP agreed within 0.05 eV on a centre and 1 point on a share nine times in ten, but another choice of orbitals often changes a share by 10 to 60% of itself, and typically moves a centre by 0.1 eV, or by 0.3 for an early metal's d and 0.7 for a metal's p."}, "notes": ["Our DFT code projects the states on free atoms' orbitals, made orthogonal by Löwdin's method, and our own script averages over energy, so counts and shares are approximate.", "A shell's centre is the mean energy of the middle 80% of its filled states, over all its element's atoms, and its marks are the means around their 10% and 90% points. Its count includes its share of the bonds, so a formally empty shell has one too.", "Energies are from the Fermi level, and states are counted down to −12 eV, or −17 for Bi 6s, Bi 6p, Am 6d and S 3p. A shell may have gaps between its marks, so its centre is a mean and needn't be a level. Weight in a distant band can pull a mark far out, and the centre too.", "In reality the 5f states of Am are much changed by spin–orbit coupling and by correlation, which are left out, so their figures are only a rough guide.", "Densities of states are of both spins, and are converged to about 5%, except beside narrow peaks and in dips. Those at the Fermi level are averaged over about 0.1 eV, so beside a steep edge they take in its tail.", "The rest of the states lies in shells that aren't named, such as most elements' outer s, or in no orbital, as between the atoms. Most metals' empty p shells aren't projected on, so their neighbours' counts and shares take in part of that weight.", "The d shell of Am is wide enough to take in part of the neighbours' states, so its weight in the filled states and at the Fermi level can be too high.", "These states are calculated without spin–orbit coupling, which would split Bi 6p.", "The remaining notes are on the crystal's structure and ground state.", "Nearly all the compounds of Am from which the hull is built are copies of like elements' compounds, so a missing competing phase is likelier than usual.", "A partly filled 5f shell has several states in r²SCAN, and a calculation can end in one that is up to 0.1 eV per atom above the lowest, with another gap and another ranking of the magnetic orders. In our tests against measurement, r²SCAN bound trivalent americium too weakly, by about 0.8 eV for each Am atom, and tetravalent by 0.4. So it can make americium divalent where it really isn't.", "The ground state's moments on americium are the spins alone, without the orbital moments that spin–orbit coupling brings. In trivalent americium, the usual kind, the orbital moment cancels the spin, so americium may really have no moment.", "r²SCAN puts the filled 5f levels of americium too high and the empty ones too low, which can close a gap, and then makes its magnetic order unreliable.", "r²SCAN+rVV10 can give a metal moments that are too large, or that the real one lacks, and can choose the wrong order."], "caution": "The crystal's structure or ground state is in some doubt; see the notes after the results.", "values": {"filled_shells": {"Bi 6s": {"electrons_per_atom": 1.9, "centre_eV": -10.17, "lower_mark_eV": -13.9, "upper_mark_eV": -3.1}, "Bi 6p": {"electrons_per_atom": 2.2, "centre_eV": null, "lower_mark_eV": null, "upper_mark_eV": -2.0}, "Am 6d": {"electrons_per_atom": 2.0, "centre_eV": null, "lower_mark_eV": null, "upper_mark_eV": -1.2}, "Am 5f": {"electrons_per_atom": 6.3, "centre_eV": -0.88, "lower_mark_eV": -1.9, "upper_mark_eV": -0.3}, "S 3p": {"electrons_per_atom": 4.6, "centre_eV": -2.51, "lower_mark_eV": -4.9, "upper_mark_eV": -0.9}}, "states_at_the_fermi_level_per_eV_per_atom": 0.28, "mean_states_per_eV_per_atom_in_ranges_from_the_fermi_level": {"−1.5 to 0 eV": 0.89, "−0.3 to 0 eV": 0.34, "0 to 0.3 eV": 0.27, "0 to 1.5 eV": 0.068}, "shares_at_the_fermi_level_percent": {"Am 5f": 72, "S 3p": 21, "Am 6d": 2, "Bi 6p": 2, "Bi 6s": 1, "the rest": 2}, "states_at_the_fermi_level_per_eV_per_atom_of_its_element": {"Bi 6s": 0.01, "Bi 6p": 0.018, "Am 6d": 0.056, "Am 5f": 2.02, "S 3p": 0.099}}, "structure": {"cell": {"a": 11.427, "b": 3.981, "c": 11.587, "beta": 106.1}, "sites": [["Bi", "2e", 0.0706, 0.25, 0.1652], ["Bi", "2e", 0.3464, 0.25, 0.9102], ["Bi", "2e", 0.8104, 0.25, 0.5172], ["Am", "2e", 0.4623, 0.25, 0.3133], ["S", "2e", 0.0282, 0.25, 0.3819], ["S", "2e", 0.091, 0.25, 0.9133], ["S", "2e", 0.3914, 0.25, 0.5356], ["S", "2e", 0.5727, 0.25, 0.8871], ["S", "2e", 0.6929, 0.25, 0.2476], ["S", "2e", 0.7399, 0.25, 0.7159]], "relaxed_in": "r²SCAN+rVV10", "starting_structure": "a guess, made by putting other elements into another crystal's structure, with its cell estimated from like compounds, by learned potentials and a fit to DFT's volumes"}, "ground_state": {"method": "r²SCAN+rVV10", "program": "our DFT code", "energy_above_hull_meV_per_atom": 34, "magnetic_order": "ferromagnetic", "kind_of_order_is_decided_in_this_method": false}, "notes_on_the_results": {"notes": ["Part of Bi 6p lies far down, among the s bands, which pull its lower mark down to −12.3 eV, and can pull its centre too, which comes out at −4.55 eV, so neither is given as a value.", "Part of Am 6d lies far down, among the s bands, which pull its lower mark down to −12.8 eV, and can pull its centre too, which comes out at −5.13 eV, so neither is given as a value.", "Within 1.5 eV of the Fermi level the density of states, per eV and atom and averaged over about 0.1 eV, is highest (1.18) at −1.40 eV. Unaveraged, it is under 0.002, as in a gap or a very light band, from about +0.42 to +1.42 eV.", "The remaining notes are on the crystal's structure and ground state.", "The magnetic order is undecided, since the lowest states are too close to rank with confidence."]}, "run_times": {"this_property": ["Our DFT code, r²SCAN+rVV10 single point with density of states (20 atoms, 144 k-points, 612-point k-mesh for the density of states, spin-polarised): 8.6 min on 16 vCPUs (Intel Xeon)."]}}